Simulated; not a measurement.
{"formula": "LaNi2Al3", "space_group": "Cmcm", "property": "surface energy and work function", "of": {"face": "(1 1 1)", "termination": "La, with Ni at 0.39 Å beneath it as cut"}, "method": {"name": "r²SCAN on a slab", "program": "dft", "known_error": "In our r²SCAN tests, work functions were 0.2 eV too low on average and up to 0.7 (37 faces of 16 crystals), and five elements' mean surface energies within 21% of measurement; compounds' are untested."}, "notes": ["The slab has no spin, so any moment that Ni would take up at the face is left out.", "The surface stress is rough: in our test on one face of a metal, it went from 0.8 to 1.9 N/m with the mesh and the thickness.", "The cut breaks 19.5 La–Al (3.20 to 3.39 Å), 11.7 Ni–Al (2.39 to 2.50 Å), 5.8 Al–Al (2.73 to 2.78 Å), 3.9 La–Ni (3.53 Å), 3.9 Ni–Ni (2.55 Å) and 1.9 La–La (3.45 Å) bonds per nm², for the two new faces together.", "The slab is bare and stoichiometric. A learned potential (PET-OMat) chose its cut and starting positions, from which r²SCAN relaxed it. A reconstruction may have been missed, and no other thickness was tried."], "caution": "The crystal's structure or ground state is in some doubt; see the notes after the results.", "values": {"surface_energy_J_per_m2": 1.68, "work_function_eV": 3.36, "tensile_surface_stress_averaged_over_directions_N_per_m": 1.8, "outer_atoms_move_out_from_slab_middle_A": {"La": -0.04}}, "structure": {"cell": {"a": 10.213, "b": 7.765, "c": 5.098}, "sites": [["La", "4c", 0, 0.1499, 0.25], ["Ni", "8e", 0.3014, 0, 0], ["Al", "4c", 0, 0.5623, 0.25], ["Al", "8g", 0.1993, 0.7772, 0.25]], "relaxed_in": "r²SCAN", "starting_structure": "a measured one from the Crystallography Open Database", "slab": {"atoms": 36, "thickness_A": 11.8, "surface_cell": {"a": 6.41, "b": 8.19, "gamma": 77.9}}}, "ground_state": {"method": "r²SCAN", "program": "dft", "energy_above_hull_meV_per_atom": 0, "magnetic_order": "none"}, "notes_on_the_results": {"notes": ["Another cut of this face gives 1.72 J/m².", "The remaining notes are on the crystal's structure and ground state.", "Learned potentials relaxed some other structures of this formula and put them higher, and DFT didn't calculate them, so one may still be lower."]}, "run_times": {"this_property": ["The learned potential PET-OMat, first guess at the structure, which DFT may not use (12 atoms): 8 s on 4 vCPUs (AMD EPYC).", "The learned potential PET-OMat, screening and relaxations of candidate slabs, 3 runs (at most 112 atoms): from 76 s (1 face) to 5.3 min (14 faces) on 16 vCPUs (AMD EPYC), summing to 8.0 min.", "r²SCAN relaxation in a fixed cell, 6 runs (cell with vacuum, 5 steps): from 28 s (24 atoms, 48 k-points) to 82 s (48 atoms, 24 k-points) on 16 vCPUs (AMD EPYC), summing to 4.9 min.", "r²SCAN single point, 10 runs: from 20 s (24 atoms, 99 k-points, cell with vacuum) to 92 s (48 atoms, 55 k-points, cell with vacuum) on 16 vCPUs (AMD EPYC), summing to 6.4 min.", "Together these used 5.1 vCPU-hours.", "These runs were for 6 cuts of its faces together."]}}